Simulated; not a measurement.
{"formula": "Cs5LiAs2", "space_group": "P6_3/mmc", "property": "band gap", "method": {"name": "HSE06, without phonons or spin–orbit coupling, but for the values that name the coupling", "program": "dft", "known_error": "In our tests on 27 semiconductors to which it gave under 1 eV, HSE06 missed the measured gap by 0.2 eV on average."}, "structure": {"cell": {"a": 6.248, "c": 20.104}, "sites": [["Cs", "2c", "1/3", "2/3", 0.25], ["Cs", "4e", 0, 0, 0.1382], ["Cs", "4f", "1/3", "2/3", 0.052], ["Li", "2d", "1/3", "2/3", 0.75], ["As", "4f", "1/3", "2/3", 0.6289]], "relaxed_in": "r²SCAN+rVV10", "starting_structure": "a calculated one, made by putting other elements into a structure from the Materials Project or the Crystallography Open Database and relaxing it with the learned potential PET-OMat"}, "values": {"band_gap_eV": 0.7, "gap_type": "indirect", "valence_top_at": "K", "conduction_bottom_at": "Γ", "least_direct_gap_eV": 1.15, "least_direct_gap_at": "Γ", "band_gap_with_spin_orbit_eV": 0.68}, "ground_state": {"method": "r²SCAN+rVV10", "program": "dft", "energy_above_hull_meV_per_atom": 10, "band_gap_eV": 0.36, "magnetic_order": "none"}, "notes_on_the_results": {"notes": ["The gap with spin–orbit coupling is HSE06's, less the 0.02 eV that the coupling takes from the gap in r²SCAN on this structure."]}, "run_times": {"this_property": ["HSE06 single point with band energies (16 atoms, 50 k-points, bands at 4 k-points): 39 s on 32 vCPUs (Intel Xeon).", "r²SCAN single point, 2 runs (16 atoms): 15 s (32 k-points) and 21 s (72 k-points) on 4 vCPUs (Intel Xeon).", "r²SCAN single point with band energies (16 atoms, 50 k-points, bands at 45 k-points): 9 s on 16 vCPUs (AMD EPYC).", "r²SCAN single point with band energies (16 atoms, 50 k-points, bands at 12 k-points): 32 s on 4 vCPUs (Intel Xeon).", "r²SCAN+SOC single point with band energies (16 atoms, 50 k-points, with a search for the band edges over many further k-points): 19 s on 16 vCPUs (Intel Xeon).", "Together these used 33 vCPU-minutes.", "Of these, the runs added for a study of the band edges with spin–orbit coupling (methods run: r²SCAN, r²SCAN+SOC) used 12 vCPU-minutes.", "A calculation may also rest on runs that weren't added for it."]}}